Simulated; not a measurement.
{"formula": "CuAsO3", "space_group": "Pmma", "property": "electric field gradients and quadrupole couplings", "method": {"name": "r²SCAN+rVV10", "program": "dft", "known_error": "In our tests on 74 crystals, none a known magnet or with a U, 83 quadrupole couplings lay typically 10% from the measured ones, but small ones can be far off, and in four salts with nearly degenerate d orbitals Fe's Mössbauer splittings were mostly 1.6 to 3 times too large."}, "notes": ["The gradients are for atoms at rest. Vzz is the tensor's principal value of largest size. A coupling is the size of eQVzz/h, for the isotope's tabulated quadrupole moment Q (Stone, IAEA, INDC(NDS)-0833, 2021). A site's number counts its element's sites in the structure's order.", "The gradients are those of the magnetic state, whose order, uneven filling of the orbitals or slight distortion can give a site a gradient or an asymmetry that the structure's symmetry forbids. Where it makes a site's atoms differ, the largest is given. An NQR line leaves out the hyperfine field of that order, which would split it.", "The remaining notes are on the crystal's structure and ground state.", "r²SCAN binds monovalent Cu in oxides too weakly against divalent Cu and the metal, by about 0.1 eV for each Cu atom in our test against measurement. So it makes Cu₂O unstable against CuO and Cu, though the real one is stable.", "Without a U, r²SCAN+rVV10 can turn an insulating oxide or halide with moments into a metal.", "r²SCAN+rVV10 can give a metal moments that are too large, or that the real one lacks, and can choose the wrong order."], "caution": "Some of these results are doubtful; see the notes after them.", "structure": {"cell": {"a": 8.278, "b": 6.479, "c": 4.568}, "sites": [["Cu", "4g", 0, 0.2428, 0], ["As", "2e", 0.25, 0, 0.4761], ["As", "2f", 0.25, 0.5, 0.4217], ["O", "4i", 0.0893, 0, 0.2167], ["O", "4j", 0.0836, 0.5, 0.2065], ["O", "4k", 0.25, 0.2904, 0.6393]], "relaxed_in": "r²SCAN+rVV10", "starting_structure": "a calculated one from the Alexandria database"}, "values": {"sites": {"Cu": {"Vzz_1e21_V_per_m2": -12.5, "asymmetry": 0.3, "Vzz_axis": "at 88° to its shortest bond (to O)", "isotope": "63Cu", "quadrupole_coupling_size_MHz": 66.4, "highest_NQR_line_MHz": 33.7}, "As1": {"Vzz_1e21_V_per_m2": -18.0, "asymmetry": 0.92, "isotope": "75As", "quadrupole_coupling_size_MHz": 135, "highest_NQR_line_MHz": 76.6}, "As2": {"Vzz_1e21_V_per_m2": -1.67, "asymmetry": 0.52, "isotope": "75As", "quadrupole_coupling_size_MHz": 12.6, "highest_NQR_line_MHz": 6.57}, "O1": {"Vzz_1e21_V_per_m2": -11.9, "asymmetry": 0.7, "isotope": "17O", "quadrupole_coupling_size_MHz": 7.34, "highest_NQR_line_MHz": 2.04}, "O2": {"Vzz_1e21_V_per_m2": -11.9, "asymmetry": 0.79, "isotope": "17O", "quadrupole_coupling_size_MHz": 7.38, "highest_NQR_line_MHz": 2.02}, "O3": {"Vzz_1e21_V_per_m2": 12.5, "asymmetry": 0.5, "isotope": "17O", "quadrupole_coupling_size_MHz": 7.76, "highest_NQR_line_MHz": 2.23}}}, "ground_state": {"method": "r²SCAN+rVV10", "program": "dft", "energy_above_hull_meV_per_atom": 122, "magnetic_order": "antiferromagnetic"}, "notes_on_the_results": {"notes": ["By Löwdin's projections, Cu's d orbitals hold 9.37 electrons, and dxy + dx²−y² − (dxz + dyz)/2 − dz² is −0.55, with z along the axis of Vzz. These counts move charge from anions to cations, so they compare only between sites with like neighbours, and to about 0.03 electron. A positive imbalance makes Vzz more positive, but uneven p orbitals, which aren't counted, often outweigh it.", "At As1, As2, O1, O2 and O3, a coarser mesh of k-points may change the gradient by up to a quarter, or by 0.04 × 10²¹ V/m² where it is small.", "Where the asymmetry is near 1, Vzz's sign and axis say little.", "The remaining notes are on the crystal's structure and ground state.", "The crystal's relaxation began in space group Pmma with 10 atoms in the primitive cell, and didn't keep that symmetry.", "Against the structure on which the magnetic orders were first compared, the lowest one's relaxation strains the crystal by up to 2.7% and shifts atoms by up to 0.27 Å."]}, "run_times": {"this_property": ["r²SCAN+rVV10 single point with electric field gradients, 2 runs (40 atoms, spin-polarised): 67 s (128 k-points) and 1.9 min (192 k-points) on 16 vCPUs (AMD EPYC).", "r²SCAN+rVV10 single point (40 atoms, 192 k-points, spin-polarised): 1.7 min on 16 vCPUs (AMD EPYC).", "Together these used 75 vCPU-minutes."]}}